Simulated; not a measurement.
{"formula": "RbH2PO3", "space_group": "P2_1/c", "property": "point defect", "of": {"defect": "interstitial Cu"}, "method": {"name": "r²SCAN supercell at one k-point, searched from several starting structures in PBEsol, corrected for its size, and set against HSE06's band edges", "program": "VASP 6.6.1, with our DFT code for the band edges and the permittivity, and pydefect 0.10.1 for the correction"}, "notes": ["Charges from +3 to −3 were calculated, in a supercell of 112 atoms whose images lie 11.5 Å apart. There, at one mean-value k-point, away from Γ, VASP relaxed 16 defect structures with PBEsol, and then, with r²SCAN, the best at each charge that the defect held. A relaxation stops, often at its first step in the second functional, once it is predicted to gain under 4 meV more in the first or 8 meV in the second, and that gain is counted. One that runs out of steps may have up to 50 meV left. The size correction (after Kumagai and Oba) uses a static permittivity of 4.7 to 5.6 by axis.", "Each charge's spin was chosen at a k-point that splits degenerate levels, and in PBEsol unless another came close there, so a higher one may be the true one. Only its likeliest places were calculated, so a lower one may have been missed. Only the nearest neighbours are listed, so longer bonds may be left out.", "The remaining notes are on the crystal's structure and ground state.", "The gap in r²SCAN is typically 20 to 30% too narrow, by our tests."], "caution": "Some of these results are doubtful; see the notes after them.", "structure": {"cell": {"a": 7.547, "b": 8.695, "c": 12.535, "beta": 102.59}, "sites": [["Rb", "4e", 0.0531, 0.0192, 0.2305], ["Rb", "4e", 0.3992, 0.2408, 0.4875], ["H", "4e", 0.1945, 0.5906, 0.0187], ["H", "4e", 0.2676, 0.5916, 0.5487], ["H", "4e", 0.2357, 0.1505, 0.6931], ["H", "4e", 0.3704, 0.6384, 0.2444], ["P", "4e", 0.0719, 0.715, 0.0027], ["P", "4e", 0.4738, 0.5022, 0.2529], ["O", "4e", -0.0008, 0.7368, 0.1036], ["O", "4e", 0.062, 0.1891, 0.604], ["O", "4e", 0.1943, 0.6436, 0.4815], ["O", "4e", 0.3297, 0.1291, 0.7612], ["O", "4e", 0.395, 0.0052, 0.1374], ["O", "4e", 0.4497, 0.5149, 0.847]], "relaxed_in": "r²SCAN", "starting_structure": "a measured one from the Crystallography Open Database"}, "values": {"stable_charges": null, "transition_levels": null, "formation_energy_with_fermi_level_at_valence_band_top_eV": null, "formation_energy_with_fermi_level_in_mid_gap_eV": null}, "ground_state": {"method": "r²SCAN", "program": "our DFT code", "energy_above_hull_meV_per_atom": 4, "magnetic_order": "none"}, "notes_on_the_results": {"notes": ["The band edges are HSE06's, by our DFT code, 8.1 eV apart. Aligned by the mean electrostatic potential, HSE06's valence-band top lies 0.77 eV below r²SCAN's, and its conduction-band bottom 0.25 eV above r²SCAN's, whose gap is 7.08 eV with the supercell's settings. Unless it is said below, a deep level stays put while those edges move, so its depth changes by that edge's shift.", "The defect's levels aren't settled, since at a charge of +3 and −2 a run didn't finish or didn't settle.", "The study goes on without counting those runs of the defect, so none of the numbers below is settled. As the Fermi level rises through the gap, the defect's charge goes from +3 to +2, then +1, then −2, then −3. (+3/+2) lies 0.02 eV above the valence-band top and 8.08 eV below the conduction-band bottom. (+2/+1) lies 1.41 eV above the valence-band top and 6.69 eV below the conduction-band bottom. (+1/−2) lies 5.46 eV above the valence-band top and 2.64 eV below the conduction-band bottom. It takes more than one electron at once (negative U), and there the charge 0 lies 0.06 eV higher and −1 lies 0.28 eV higher. (−2/−3) lies 5.75 eV above the valence-band top and 2.35 eV below the conduction-band bottom.", "At a charge of +1, it has 1 H at 1.88 Å and 2 O at 1.95 Å, and one Rb atom has moved 0.7 Å away from it. At a charge of +2, with one unpaired electron and 63% of the atoms' spin on one Cu, it has 1 H at 1.65 Å and 3 O at 1.94 to 2.01 Å, and one O atom has moved 1.0 Å towards it. At a charge of +3, it has 1 H at 1.45 Å, and one O atom has moved 1.1 Å towards it. At a charge of −2, with one unpaired electron and 51% of the atoms' spin on one Cu, it has 2 H at 1.53 Å and 1 P at 2.19 Å, and one H atom has moved 2.9 Å off its site. At a charge of −3, it has 2 H at 1.58 Å and 1 P at 2.15 Å, and one H atom has moved 2.8 Å off its site.", "Formation energy, not settled: 2.66 eV with the Fermi level in mid-gap (−2.82 eV at the valence-band top and −3.56 eV at the conduction-band bottom), with a chemical potential, counted from the element at 0 K, of −0.43 eV for Cu, in equilibrium with solid PH₃ from our own calculations, solid Rb₂HPO₃ (structure by analogy), solid RbH₂PO₄ from the Materials Project, solid Cu₂P₇ from the Materials Project and solid RbPO₃ from the Materials Project. By these energies the crystal can't form from H₂ and O₂ at 1000 K and 1 bar (−0.71 eV for H and −1.10 eV for O), so, of the growths that its competing phases allow, the one that needs the least of those gases is taken, whether or not it is the best. Where the energy is below zero, the defect would form until it had moved the Fermi level. These energies put the crystal 4 meV per atom above its competing phases of other formulas, which is within the functional's error, so it is taken as level with them, which narrows the chemical potentials' range or fixes them.", "At a charge of −2 the defect can capture a hole from the valence-band top, which frees 5.18 eV. Its luminescence isn't settled, since its levels aren't, so these numbers are only for information. The atoms then rearrange, by 41.8 amu^½ Å in mass-weighted distance, and give 1.83 eV to phonons, so the emission peaks at 3.35 eV. Of that relaxation, 0.23 eV is the correction for the cell's size, mostly for the ions' polarisation beyond it. The motion and its forces are only those within the cell. An atom moves by 1.5 Å or more, so that distance is too long if a like site lies nearer. By the forces that set off that motion, the phonons' mean energy is 72 meV, and so the Huang–Rhys factor is 25. That makes the band 0.85 eV wide at half its height in the cold, and 0.91 eV at 300 K. The two states' parabolas cross 1.5 eV up, which is the classical barrier to capture without light. Any error in HSE06's gap passes into these energies. This capture is at the level (−1/−2), 5.18 eV above the valence-band top and 2.92 eV below the conduction-band bottom. That isn't among the levels above, since the state at a charge of −1 misses being stable by 0.28 eV where it comes nearest. In that state, it has 1 H at 1.90 Å, and 2 O atoms have moved 0.8 Å away from it.", "At a charge of +3 and −2 at least one starting structure didn't settle, or rearranged the whole cell, and is left out. Where Cu has a partly filled d or f shell, its levels are less sure, since r²SCAN misplaces such a shell. That near the valence-band top, and at so high a charge, (+3/+2) may not lie in the gap at all, given the error of the correction for the cell's size."], "on_the_method": {"known_error": "This sort of defect wasn't checked systematically, but donors' levels deeper than 0.1 eV were 0.4 eV from measured ones on average, and anion vacancies' 0.6 eV; formation energies were 0.5 eV off for Schottky and Frenkel pairs, nearly all in halides, and a like calculation of neutral oxygen vacancies was 0.8 eV off."}}, "run_times": {"this_property": ["Our DFT code, r²SCAN single point (56 atoms, 12 k-points): 10 s on 16 vCPUs (AMD EPYC).", "Our DFT code, HSE06 single point with band energies (56 atoms, 12 k-points, bands at 2 k-points): 3.8 min on 32 vCPUs (AMD EPYC).", "Our DFT code, r²SCAN single point with band energies (56 atoms, 24 k-points, bands at 4 k-points): 12 s on 16 vCPUs (AMD EPYC).", "Our DFT code, r²SCAN DFPT Γ-point phonons, permittivity and Born charges with their ground state (56 atoms, 12 k-points, further k-points of its own for the field's response): 2.8 min on 16 vCPUs (AMD EPYC).", "pydefect, finite-size charge corrections, 21 runs: 2 to 4 s each on 4 vCPUs (AMD EPYC), summing to 56 s.", "Its runs, timed or not, include those on the perfect crystal, and any on an element, but not those behind its hull of competing phases."]}}